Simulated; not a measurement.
{"formula": "Hf2ON2", "space_group": "P1", "property": "point defect", "of": {"defect": "interstitial O"}, "method": {"name": "r²SCAN supercell at one k-point, searched from several starting structures in PBEsol, corrected for its size, and set against HSE06's band edges", "program": "VASP 6.6.1, with our DFT code for the band edges and the permittivity, and pydefect 0.10.1 for the correction"}, "notes": ["Charges from 0 to −2 were calculated, in a supercell of 80 atoms whose images lie 10.0 Å apart. There, at one mean-value k-point, away from Γ, VASP relaxed nine defect structures with PBEsol, and then, with r²SCAN, the best at each charge that the defect held. A relaxation stops, often at its first step in the second functional, once it is predicted to gain under 4 meV more in the first or 8 meV in the second, and that gain is counted. One that runs out of steps may have up to 50 meV left. The size correction (after Kumagai and Oba) uses a static permittivity of 24 to 26 by axis.", "Only its likeliest places were calculated, so a lower one may have been missed. Only the nearest neighbours are listed, so longer bonds may be left out. HSE06 often makes so wide a gap too narrow, by a few tenths of an eV or, in the widest, by over 2 eV, so levels may lie further from one edge or both than is given, and one just inside the true gap may be missed. The edges' error also passes into the formation energies of charged states, and of those with a shallow or localised carrier.", "The remaining notes are on the crystal's structure and ground state.", "The gap in r²SCAN is typically 20 to 30% too narrow, by our tests."], "caution": "Some of these results are doubtful; see the notes after them.", "structure": {"cell": {"a": 8.684, "b": 8.703, "c": 8.708, "alpha": 109.33, "beta": 109.51, "gamma": 109.39}, "sites": [["Hf", "1a", 0, 0, 0], ["Hf", "1a", 0.0101, 0.5, 0.5016], ["Hf", "1a", 0.036, 0.2511, 0.7815], ["Hf", "1a", 0.2265, 0.4716, 0.2614], ["Hf", "1a", 0.2621, 0.2144, 0.4668], ["Hf", "1a", 0.2725, 0.7152, 0.9689], ["Hf", "1a", 0.3003, 0.0375, 0.7523], ["Hf", "1a", 0.4831, 0.7432, 0.7117], ["Hf", "1a", 0.5101, 0.001, 0.4894], ["Hf", "1a", 0.5303, 0.5073, 0.0077], ["Hf", "1a", 0.5488, 0.2533, 0.2856], ["Hf", "1a", 0.7275, 0.9585, 0.2493], ["Hf", "1a", 0.7551, 0.7825, 0.5299], ["Hf", "1a", 0.7696, 0.2968, 0.0369], ["Hf", "1a", 0.7929, 0.5306, 0.7409], ["Hf", "1a", 0.9803, 0.7546, 0.2206], ["O", "1a", 0.0552, 0.9895, 0.766], ["O", "1a", 0.0639, 0.7807, 0.0134], ["O", "1a", 0.2375, 0.7772, 0.7392], ["O", "1a", 0.2675, 0.2704, 0.7287], ["O", "1a", 0.2849, 0.238, 0.2262], ["O", "1a", 0.2885, 0.5127, 0.0482], ["O", "1a", 0.5558, 0.0291, 0.7769], ["O", "1a", 0.7884, 0.2304, 0.2672], ["N", "1a", 0.0089, 0.4627, 0.7349], ["N", "1a", 0.024, 0.5448, 0.2754], ["N", "1a", 0.2409, 0.9575, 0.475], ["N", "1a", 0.2532, 0.4657, 0.5156], ["N", "1a", 0.4645, 0.9669, 0.2257], ["N", "1a", 0.4765, 0.727, 0.45], ["N", "1a", 0.5003, 0.2602, 0.0321], ["N", "1a", 0.5177, 0.7343, 0.9622], ["N", "1a", 0.5436, 0.2743, 0.5446], ["N", "1a", 0.7433, 0.4907, 0.9544], ["N", "1a", 0.7447, 0.7663, 0.7746], ["N", "1a", 0.7518, 0.7271, 0.2706], ["N", "1a", 0.7752, 0.5336, 0.4843], ["N", "1a", 0.7886, 0.047, 0.5361], ["N", "1a", 0.9653, 0.2254, 0.984], ["N", "1a", 0.9786, 0.0157, 0.2351]], "relaxed_in": "r²SCAN", "starting_structure": "a calculated one from the Materials Project"}, "values": {"host_band_gap_eV": 3.16, "stable_charges": [0, -2], "further_charges_may_be_stable": true, "transition_levels": [{"charges": "0/-2", "above_valence_band_eV": 0.65, "below_conduction_band_eV": 2.51}], "formation_energy_with_fermi_level_at_valence_band_top_eV": {"0": 4.17, "-2": 5.46}, "formation_energy_with_fermi_level_in_mid_gap_eV": 2.31, "growth_for_these_energies": {"favours_the_defect": "most", "chemical_potentials_from_elements_at_0_K_eV": {"O": -4.28}, "in_equilibrium_with": ["N₂ gas at 1000 K and 1 bar", "solid Hf₃N₄ from the Materials Project", "solid Hf₃O₃N₂ from our own calculations"]}, "opposite_growth": {"chemical_potentials_from_elements_at_0_K_eV": {"O": -4.59}, "in_equilibrium_with": ["solid Hf₃N₄ from the Materials Project", "solid Hf₃O₃N₂ from our own calculations", "solid Hf₇N₈ from OQMD"], "adds_to_formation_energy_eV": 0.31}}, "ground_state": {"method": "r²SCAN", "program": "our DFT code", "energy_above_hull_meV_per_atom": 6, "magnetic_order": "none"}, "notes_on_the_results": {"notes": ["Aligned by the mean electrostatic potential, HSE06's valence-band top lies 0.46 eV below r²SCAN's, and its conduction-band bottom 0.25 eV above r²SCAN's, whose gap is 2.45 eV with the supercell's settings. These values leave out spin–orbit coupling, which hardly changes the ground state's gap. Unless it is said below, a deep level stays put while those edges move, so its depth changes by that edge's shift.", "The level (0/−2) takes more than one electron at once, but there the charge −1 lies 0.04 eV higher with its hole self-trapped (and its self-interaction taken out), so near that a negative U isn't shown.", "At a charge of −2, it has 4 Hf at 2.12 to 2.24 Å, 4 O at 2.43 to 2.51 Å and 2 N at 2.49 Å. At a charge of 0, it has 1 N at 1.47 Å.", "These energies put the crystal 3 meV per atom above its competing phases of other formulas, which is within the functional's error, so it is taken as level with them, which narrows the chemical potentials' range or fixes them. From its element at 0 K, whatever else that would form, it costs 4.28 eV less.", "The following capture's numbers are only for information, and aren't settled, since one of its two states is never stable. At a charge of −1 the defect can capture an electron from the conduction-band bottom, which frees 2.55 eV. The atoms then move, by 1.8 amu^½ Å in mass-weighted distance, and give 0.56 eV to phonons, so the emission peaks at 1.99 eV. Of that relaxation, 0.23 eV is the correction for the cell's size, mostly for the ions' polarisation beyond it. The motion and its forces are only those within the cell. By the forces that set off that motion, the phonons' mean energy is 56 meV, and so the Huang–Rhys factor is 10. That makes the band 0.42 eV wide at half its height in the cold, and 0.47 eV at 300 K. The two states' parabolas cross 1.8 eV up, which is the classical barrier to capture without light. Any error in HSE06's gap passes into these energies. This capture is at the level (−1/−2), 0.61 eV above the valence-band top and 2.55 eV below the conduction-band bottom. That isn't among the levels above, since the state at a charge of −1 misses being stable by 0.04 eV where it comes nearest. In that state the hole traps itself. 34% of its orbital is on one N, with 12% on another N and 6% on one Hf nearby. The first N's 4 bonds to Hf, of 2.09 to 2.34 Å, change by between −0.04 and +0.11 Å.", "No run was made at a positive charge, since the search stops where PBEsol shows no level of the defect's own for more holes, so such a state isn't ruled out.", "With the Fermi level at the valence-band top, the formation energy is 4.86 eV at a charge of −1. By these runs that charge is never stable.", "N₂ and O₂ are taken as no richer than at 1000 K and 1 bar, and all else is at 0 K. With the Fermi level less than 0.43 eV below the conduction-band bottom its energy is below zero, so it would form until it had pushed the Fermi level back.", "The remaining notes are on the crystal's structure and ground state.", "The crystal lies 6 meV per atom above another structure of this formula, one from the Materials Project in space group P1 too but with its atoms arranged differently."], "on_the_method": {"known_error": "This sort of defect wasn't checked systematically, but donors' levels deeper than 0.1 eV were 0.4 eV from measured ones on average, and anion vacancies' 0.6 eV; formation energies were 0.5 eV off for Schottky and Frenkel pairs, nearly all in halides, and a like calculation of neutral oxygen vacancies was 0.8 eV off."}}, "run_times": {"this_property": ["Our DFT code, r²SCAN single point (40 atoms, 3×3×3 k-mesh): 17 s on 16 vCPUs (AMD EPYC).", "Our DFT code, HSE06 single point with band energies (40 atoms, 3×3×3 k-mesh, bands at 3 k-points): 11 min on 32 vCPUs (Intel Xeon).", "Our DFT code, r²SCAN single point with band energies (40 atoms, 48 k-points, bands at 4 k-points): 1.7 min on 16 vCPUs (Intel Xeon).", "Our DFT code, r²SCAN DFPT Γ-point phonons, permittivity and Born charges with their ground state (40 atoms, 3×3×3 k-mesh, further k-points of its own for the field's response): 9.5 min on 16 vCPUs (AMD EPYC).", "pydefect, finite-size charge corrections, 14 runs: 2 to 4 s each on 4 vCPUs, summing to 42 s.", "Its runs, timed or not, include those on the perfect crystal, and any on an element, but not those behind its hull of competing phases."]}}